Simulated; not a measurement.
{"formula": "La3Si2O8Cl", "space_group": "C2/c", "property": "lattice thermal conductivity", "of": {"temperature_K": 600}, "method": {"name": "the phonons' Boltzmann equation with three-phonon, four-phonon and isotope scattering, and wave-like tunnelling between branches, on forces from r²SCAN", "program": "The DFT code, phono3py 4.13 and FourPhonon 1.3, with our own scripts for the force constants", "known_error": "In our test of r²SCAN near 300 K on 7 crystals with such strongly damped phonons, it was typically a factor of 1.4 from the measured value, and mostly too low."}, "notes": ["The conductivity is a mean over directions, for the perfect lattice as it is at 0 K, whether or not that survives to this temperature.", "The force constants were fitted to the forces in 70 randomly displaced supercells, with Born charges found by perturbation theory with r²SCAN.", "The strongest bonds set the cubic forces' share, which says little of a loosely held atom.", "The carriers' medians are weighted by the heat that each mode carries, and that of the free path needn't be the product of the other two. These medians follow whichever modes still carry the heat, so more scattering can raise them.", "Branches are counted from the lowest at each wavevector.", "The phonons' mesh has 210 wavevectors, and a listed mode's share of the heat is that of all its equivalent wavevectors together. The modes nearest Γ also stand for the longer waves that the mesh misses, so their shares, and those of the lowest frequencies, depend on the mesh. The four-phonon rates are sampled at random, so the lifetime and share of a mode that is scattered mostly that way can be far off.", "Tunnelling between branches is in the conductivity, and is left out of the shares of the heat and of the medians.", "Wavevectors q are in the reciprocal axes of the conventional cell.", "The remaining notes are on the crystal's structure and ground state.", "The gap in r²SCAN is typically 20 to 30% too narrow, by our tests."], "caution": "Some of these results are doubtful; see the notes after them.", "values": {"conductivity_W_per_m_K": 1.1, "conductivity_by_axis_W_per_m_K": {"a": 1.0, "b": 0.97, "c": 1.3}, "principal_conductivities_W_per_m_K": [0.97, 0.97, 1.3], "isotopically_pure_conductivity_W_per_m_K": 1.1, "conductivity_in_100_nm_grains_W_per_m_K": 1.0, "conductivity_by_axis_within_one_100_nm_grain_W_per_m_K": {"a": 0.97, "b": 0.91, "c": 1.2}, "frequency_below_which_heat_is_carried_in_100_nm_grains_cm-1": {"50%": 77, "90%": 550}, "percent_of_heat_by_the_lowest_three_branches_in_100_nm_grains": 33, "lattice_thermal_diffusivity_mm2_per_s": 0.43, "isochoric_heat_capacity_MJ_per_m3_K": 2.53, "heat_carriers": {"median_free_path_nm": 2.0, "median_speed_km_per_s": 2.2, "median_lifetime_ps": 1.1, "percent_of_heat_capacity_that_carries_half_the_heat": 1.3}, "frequency_below_which_heat_is_carried_cm-1": {"50%": 66, "90%": 544}, "percent_of_heat_by_frequency_cm-1": {"0 to 100": 60, "100 to 200": 12, "200 to 300": 6, "300 to 400": 3, "400 to 500": 6, "500 to 600": 6, "600 to 700": 0, "700 to 800": 0, "800 to 900": 1, "900 to 1000": 6, "over 1000": 1}, "percent_of_heat_by_branch": {"1": 12, "2": 13, "3": 14, "4": 5, "5": 9, "6": 3, "7 to 84": 45}, "modes_that_carry_the_most_heat": [{"branch": 3, "at": "q = (1/3, 0, 0)", "equivalent_wavevectors": 2, "frequency_cm-1": 40, "speed_km_per_s": 5.2, "lifetime_ps": 4.7, "percent_of_heat": 4.2}, {"branch": 2, "at": "q = (0, 1/7, 0)", "equivalent_wavevectors": 2, "frequency_cm-1": 22, "speed_km_per_s": 3.0, "lifetime_ps": 15, "percent_of_heat": 4.1}, {"branch": 3, "at": "q = (0, 1/7, 0)", "equivalent_wavevectors": 2, "frequency_cm-1": 42, "speed_km_per_s": 5.5, "lifetime_ps": 4.1, "percent_of_heat": 3.8}, {"branch": 1, "at": "q = (0, 0, 1/5)", "equivalent_wavevectors": 2, "frequency_cm-1": 23, "speed_km_per_s": 2.9, "lifetime_ps": 13, "percent_of_heat": 3.8}, {"branch": 1, "at": "q = (1/3, 0, 0)", "equivalent_wavevectors": 2, "frequency_cm-1": 23, "speed_km_per_s": 2.8, "lifetime_ps": 9.4, "percent_of_heat": 2.5}, {"branch": 2, "at": "q = (1/3, 0, 0)", "equivalent_wavevectors": 2, "frequency_cm-1": 23, "speed_km_per_s": 3.0, "lifetime_ps": 7.9, "percent_of_heat": 2.5}, {"branch": 5, "at": "q = (0, 1/7, 1/5)", "equivalent_wavevectors": 4, "frequency_cm-1": 62, "speed_km_per_s": 4.7, "lifetime_ps": 2.0, "percent_of_heat": 2.4}, {"branch": 2, "at": "q = (1/3, 1/7, 0)", "equivalent_wavevectors": 4, "frequency_cm-1": 32, "speed_km_per_s": 3.0, "lifetime_ps": 4.5, "percent_of_heat": 2.2}], "heat_capacity_weighted_anharmonic_linewidth_percent_of_frequency": 7.6, "cubic_forces_at_classical_thermal_displacements_percent_of_harmonic": 20, "four_phonon_percent_of_heat_carrying_phonons_scattering": 23, "tunnelling_percent_of_conductivity": 51}, "structure": {"cell": {"a": 14.547, "b": 6.53, "c": 8.855, "beta": 98.39}, "sites": [["La", "4e", 0, 0.0676, 0.25], ["La", "8f", 0.1849, 0.3963, 0.67], ["Si", "8f", 0.1583, 0.0557, 0.0265], ["O", "8f", 0.0789, 0.1209, 0.5323], ["O", "8f", 0.145, 0.2354, 0.1467], ["O", "8f", 0.1545, 0.1175, 0.8486], ["O", "8f", 0.2412, 0.4435, 0.4187], ["Cl", "4e", 0, 0.5257, 0.25]], "relaxed_in": "r²SCAN", "starting_structure": "a measured one from the Crystallography Open Database"}, "ground_state": {"method": "r²SCAN", "program": "dft", "energy_above_hull_meV_per_atom": 0, "magnetic_order": "none"}, "notes_on_the_results": {"notes": ["The direction of the lowest principal value lies along b.", "The conductivity would be 20% higher without four-phonon scattering, and unchanged in the relaxation-time approximation.", "Our own correction for the longest sound waves, which phono3py's mesh samples poorly, gives 7% of the conductivity.", "The grains' walls are taken to scatter every phonon. The conductivity in grains includes 0.55 W/(m K) of tunnelling, which was calculated again with the walls' scattering added to the modes' widths. The values by axis within one grain include tunnelling.", "Tunnelling isn't calculated again for the mean values without four-phonon scattering and with one isotope of each element, but is held at 0.54 W/(m K).", "By the fitted force constants, the lowest optical mode at Γ is 45 cm⁻¹, moving the atoms mostly along c, with 91% of its kinetic energy on Cl; and the lowest mode of the waves that double the cell, at q = (1, 0, 1/2), is 39 cm⁻¹, with 82% of its kinetic energy on Cl. Under 40 cm⁻¹ the fit can be off by tens of cm⁻¹, and can hide a weak instability. A mode can be low because its atoms are heavy, so these shares needn't show which atom is held most loosely.", "At 600 K its phonons are strongly damped. Heat then also shifts their frequencies, which is left out, and can change the value by a third or more.", "A separate calculation of its harmonic spectrum, by frozen waves, found no imaginary mode at its own wavevectors."]}, "run_times": {"this_property": ["Drawing of randomly displaced supercells: 3 s on 4 vCPUs (Intel Xeon).", "r²SCAN single point, 70 runs: from 10 s (112 atoms, 2 k-points) to 40 s (140 atoms, 6 k-points) on 16 vCPUs (AMD EPYC), summing to 23 min.", "r²SCAN single point, 4 runs (84 atoms, 2 k-points): 20 to 29 s each on 4 vCPUs (AMD EPYC), summing to 98 s.", "r²SCAN DFPT permittivity and Born charges with their ground state (28 atoms, 30 k-points, further k-points of its own for the field's response): 29 s on 16 vCPUs (AMD EPYC).", "phono3py and FourPhonon, phonon Boltzmann transport with three-phonon scattering and randomly sampled four-phonon processes, after a fit of force constants to given forces (28 atoms, 210 three-phonon q-points): 8.4 min on 16 vCPUs (AMD EPYC).", "Together these used 8.5 vCPU-hours."]}}